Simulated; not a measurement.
{"formula": "Ca5Pt", "space_group": "C2/m", "property": "relaxed structure and formation energy", "method": {"name": "r²SCAN", "program": "our DFT code", "known_error": "On alloys and other crystals with few anions or none in our tests, it missed measured formation enthalpies by 0.05 eV per atom and volumes by 1.5% on average. Its competing phases and elements may have used any of our builds. Put on one zero, their energies agreed within 0.13 meV per atom in nine of ten, but about one magnetic run in fifty ended in another state."}, "notes": ["A learned potential took the relaxation's first steps, and DFT finished it. No distortion of lower symmetry was looked for, except any that an order of spins or orbitals brings, so the crystal may be unstable against one.", "The values with spin–orbit coupling rest on a further run, with no atom moved and the spins started along c. All the others leave it out. In our tests on six compounds, our DFT code and VASP differed by 0.01 eV per atom on average in the coupling's effect on the formation energy.", "The hull is built from a list of measured and predicted phases of these elements, in the same method. Most of those were relaxed by a learned potential and then loosely by DFT, which in a few left the potential's cell as it was.", "In our tests the cohesive energies of 22 transition metals missed by 0.4 eV per atom on average, and a compound carries its elements' errors in proportion.", "The states at the Fermi level are averaged over about 0.1 eV.", "A label such as Ca1 counts that element's sites, in the structure's order.", "The formation energy is relative to fcc Ca and fcc Pt."], "caution": "Some of these results are doubtful; see the notes after them.", "structure": {"cell": {"a": 13.099, "b": 3.711, "c": 9.446, "beta": 114.2}, "sites": [["Ca", "2a", 0, 0, 0], ["Ca", "4i", 0.332, 0, 0.2271], ["Ca", "4i", 0.3826, 0, 0.6163], ["Pt", "2c", 0, 0, 0.5]], "relaxed_in": "r²SCAN", "before_relaxation": {"source": "a calculated one from the Alexandria database", "space_group": "C2/m", "cell": {"a": 13.015, "b": 3.752, "c": 9.224, "beta": 113.49}, "sites": [["Ca", "2a", 0, 0, 0], ["Ca", "4i", 0.3319, 0, 0.2217], ["Ca", "4i", 0.3801, 0, 0.6195], ["Pt", "2c", 0, 0, 0.5]]}}, "values": {"formation_energy_eV_per_atom": -0.336, "energy_above_hull_meV_per_atom": 96, "cohesive_energy_eV_per_atom": 3.02, "band_gap_eV": 0.0, "states_at_fermi_level_per_eV_per_atom": 0.67, "unenhanced_sommerfeld_coefficient_mJ_per_K2_per_mol_of_atoms": 1.58, "density_g_per_cm3": 3.14, "volume_Å3_per_atom": 34.91, "magnetic_order": "ferromagnetic", "kind_of_order_is_decided_in_this_method": false, "net_moment_μB_per_formula_unit": 0.09, "formation_energy_with_spin_orbit_eV_per_atom": -0.32, "band_gap_with_spin_orbit_eV": 0.0, "states_at_fermi_level_with_spin_orbit_per_eV_per_atom": 0.65, "dimensions_of_bonding": 3, "is_polar": false, "nearest_neighbours_Å": {"Ca–Pt": 2.9, "Ca–Ca": 3.41}, "neighbours": {"Ca1": "12 Ca at 3.71 to 4.09 Å [cuboctahedron]", "Ca2": "2 Pt at 3.21 Å and 9 Ca at 3.41 to 4.12 Å", "Ca3": "2 Pt at 2.90 Å (80° apart) and 10 Ca at 3.41 to 4.12 Å", "Pt": "8 Ca (4 at 2.90 and 4 at 3.21 Å) [cube]"}, "shortest_distances_of_other_pairs_Å": {"Pt–Pt": 3.71}, "lowest_mixture_of_other_formulas": [{"formula": "Ca5Pt2", "space_group": "C2/c", "share_of_atoms": 0.583, "formation_energy_eV_per_atom": -0.738, "structure_is_from": "the Materials Project"}, {"formula": "Ca", "share_of_atoms": 0.417}], "energy_above_that_mixture_meV_per_atom": 94}, "notes_on_the_results": {"notes": ["The crystal lies 96 meV per atom above another structure of this formula, one built by analogy with a form of Ca₅Ir, in space group Pnma. That structure has a formation energy of −0.432 eV per atom and 35.2 Å³ per atom, and is listed with 24 atoms in its primitive cell. On its own mesh of k-points, that structure's gap is zero in r²SCAN.", "The magnetic order is undecided, since no order with opposed spins was tried. DFT often gives a metal weak moments that the real one lacks, so this one's may not be real.", "The moments vanish in a run with spin–orbit coupling, so the magnetic order that is given may exist only without it."]}, "run_times": {"relaxation_and_ground_state": ["The learned potential PET-MAD, first guess at the structure, which DFT may not use (6 atoms): 8 s on 4 vCPUs (AMD EPYC).", "Our DFT code, r²SCAN single point, 5 runs (6 atoms): from 13 s (144 k-points, light settings) to 95 s (144 k-points, spin-polarised, light settings) on 4 vCPUs (Intel Xeon), summing to 4.4 min.", "Our DFT code, r²SCAN single point (6 atoms, 432 k-points, spin-polarised): 61 s on 16 vCPUs (Intel Xeon).", "Our DFT code, r²SCAN relaxation, 2 runs (6 atoms, 200 k-points, 5 steps): 13 s and 41 s (spin-polarised) on 16 vCPUs (Intel Xeon).", "Our DFT code, r²SCAN single point with band energies (6 atoms, 432 k-points, bands at 320 k-points, spin-polarised): 19 s on 16 vCPUs (AMD EPYC).", "Our DFT code, r²SCAN single point with density of states (6 atoms, 108 k-points, 864-point k-mesh for the density of states, spin-polarised): 33 s on 16 vCPUs (Intel Xeon).", "Our DFT code, r²SCAN+SOC single point with density of states (6 atoms, 108 k-points, 864-point k-mesh for the density of states): 90 s on 16 vCPUs (Intel Xeon).", "Together these used 87 vCPU-minutes."]}}